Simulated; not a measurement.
{"formula": "MgTiPtCu", "space_group": "F-43m", "property": "relaxed structure and formation energy", "method": {"name": "r²SCAN", "program": "dft", "known_error": "On alloys and other crystals with few anions or none in our tests, it missed measured formation enthalpies by 0.05 eV per atom and volumes by 1.5% on average. Its competing phases and elements may have used any of our builds. Put on one zero, their energies agreed within 0.13 meV per atom in nine of ten, but about one magnetic run in fifty ended in another state."}, "notes": ["A learned potential took the relaxation's first steps, and DFT finished it. No distortion of lower symmetry was looked for, except any that an order of spins or orbitals brings, so the crystal may be unstable against one.", "The values with spin–orbit coupling rest on a further run, with no atom moved. All the others leave it out.", "The hull is built from a list of measured and predicted phases of these elements, in the same method. Most of those were relaxed by a learned potential and then loosely by DFT, which in a few left the potential's cell as it was.", "In our tests the cohesive energies of 22 transition metals missed by 0.4 eV per atom on average, and a compound carries its elements' errors in proportion.", "The states at the Fermi level are averaged over about 0.1 eV.", "The formation energy is relative to hcp Mg, ω-Ti (lower in r²SCAN than its usual form), fcc Pt and fcc Cu.", "Our list of phases has no other structure of this formula, so none was compared."], "structure": {"cell": {"a": 6.215}, "sites": [["Mg", "4a", 0, 0, 0], ["Ti", "4b", 0.5, 0.5, 0.5], ["Pt", "4c", 0.25, 0.25, 0.25], ["Cu", "4d", 0.75, 0.75, 0.75]], "relaxed_in": "r²SCAN", "before_relaxation": {"source": "a calculated one from the Alexandria database", "space_group": "F-43m", "cell": {"a": 6.267}, "sites": [["Mg", "4a", 0, 0, 0], ["Ti", "4b", 0.5, 0.5, 0.5], ["Pt", "4c", 0.25, 0.25, 0.25], ["Cu", "4d", 0.75, 0.75, 0.75]]}}, "values": {"formation_energy_eV_per_atom": -0.565, "energy_above_hull_meV_per_atom": 32, "cohesive_energy_eV_per_atom": 4.56, "band_gap_eV": 0.0, "states_at_fermi_level_per_eV_per_atom": 0.73, "unenhanced_sommerfeld_coefficient_mJ_per_K2_per_mol_of_atoms": 1.72, "density_g_per_cm3": 9.15, "volume_Å3_per_atom": 15.01, "magnetic_order": "none", "formation_energy_with_spin_orbit_eV_per_atom": -0.559, "band_gap_with_spin_orbit_eV": 0.0, "states_at_fermi_level_with_spin_orbit_per_eV_per_atom": 0.71, "dimensions_of_bonding": 3, "is_polar": false, "nearest_neighbours_Å": {"Mg–Cu": 2.69, "Ti–Pt": 2.69}, "neighbours": {"Mg": "4 Cu at 2.69 Å, 4 Pt at 2.69 Å and 6 Ti at 3.11 Å", "Ti": "4 Pt at 2.69 Å, 4 Cu at 2.69 Å and 6 Mg at 3.11 Å", "Pt": "4 Ti at 2.69 Å, 4 Mg at 2.69 Å and 6 Cu at 3.11 Å", "Cu": "4 Mg at 2.69 Å, 4 Ti at 2.69 Å and 6 Pt at 3.11 Å"}, "lowest_mixture_of_other_formulas": [{"formula": "Mg3TiPt2", "space_group": "Fd-3m", "share_of_atoms": 0.316, "formation_energy_eV_per_atom": -0.777, "structure_is_by_analogy": true}, {"formula": "MgCu2", "space_group": "Fd-3m", "share_of_atoms": 0.276, "formation_energy_eV_per_atom": -0.126, "structure_is_from": "the Materials Project"}, {"formula": "Ti5Pt3", "space_group": "P-4m2", "share_of_atoms": 0.21, "formation_energy_eV_per_atom": -0.866, "structure_is_by_analogy": true}, {"formula": "TiPtCu", "space_group": "I4mm", "share_of_atoms": 0.197, "formation_energy_eV_per_atom": -0.682, "structure_is_by_analogy": true}], "energy_above_that_mixture_meV_per_atom": 32}, "notes_on_the_results": {"notes": ["No lower state came from starting with parallel or opposed spins."]}, "run_times": {"relaxation_and_ground_state": ["The learned potential PET-MAD, first guess at the structure, which DFT may not use (4 atoms): 11 s on 4 vCPUs (AMD EPYC).", "r²SCAN single point, 7 runs: from 3 s (4 atoms, 8×8×8 k-mesh, light settings) to 17 s (8 atoms, 256 k-points, spin-polarised, light settings) on 4 vCPUs (AMD EPYC), summing to 58 s.", "r²SCAN relaxation, 2 runs (4 atoms): 6 s (9×9×9 k-mesh, 5 steps) and 8 s (15×15×15 k-mesh, 2 steps) on 4 vCPUs (AMD EPYC).", "r²SCAN single point with band energies (4 atoms, 9×9×9 k-mesh, bands at 132 k-points): 9 s on 4 vCPUs (AMD EPYC).", "r²SCAN single point with density of states (4 atoms, 13×13×13 k-mesh): 10 s on 4 vCPUs (AMD EPYC).", "r²SCAN+SOC single point with density of states (4 atoms, 13×13×13 k-mesh): 11 s on 16 vCPUs (AMD EPYC).", "Together these used 9.7 vCPU-minutes."]}}